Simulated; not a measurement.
{"material": "amorphous SiO₂/largely crystalline HfO₂ with an oxide layer of 50% Be and 50% Zr", "family": "dipole layers between amorphous silica and largely crystalline hafnia", "design": {"dopant": "Zr", "codopant": "Be", "share": 50}, "added_cations_1e14_per_cm2": {"Be": 3.63, "Zr": 3.63}, "method": "Learned potentials made this structure. NEP89 quenched the two films, and PET-MAD relaxed them, and then, with every mass set to 25 u, melted the middle of the stack at 5000 K, held it at 3200 K for 4.5 ps, cooled it to 1400 K in 9 ps and then to 100 K, and relaxed it. r²SCAN at 500 eV (PAW, Γ point, dipole correction) then relaxed it for up to 12 steps, towards 0.12 eV/Å. Atoms tagged 0 stayed where the potentials put them, and those tagged 2 moved as one body. The undoped stacks' and crystalline oxides' values were calculated beforehand in the DFT code, with the same PAW files. A threshold shift is the vacuum step of a blank, which is the same stack with a layer of HfO₂, less this stack's.", "check_against_measurements": "This method missed its check: for six elements, differences between mean shifts were 0.32 V off, where 0.25 was allowed and predicting no change gives 0.44. That supports a large change's direction, and not its size. The other quantities are unchecked. No measured shift was compared for Be. No measured shift was compared for Zr.", "limits": "There is no silicon channel, gate metal or fixed charge, and the layer was put at the interface by hand. The potentials have no explicit long-range electrostatics. PET-MAD's energies favour large dipoles more than r²SCAN's do, so it probably exaggerates differences between layers. The slab's free faces can set its gap. The melt's height is fixed by an assumed volume for each oxide, which the added thickness mostly repeats.", "note": "This is one small glass. Its step scatters from glass to glass by 0.6 to 1.2 V, depending on the layer, so only the mean of many is a prediction. A state's shares are as the DFT code divides it among the atoms, and another division would give other shares.", "zero_of_the_shifts": "The blank only adds HfO₂ to HfO₂, which should shift nothing, yet its vacuum step lies 0.26 ± 0.05 V from that of the stack with no layer, for an unknown cause. So the zero of these shifts is unsure by about that much, and those from the blank were mostly more negative than the measured ones.", "threshold_shift_of_all_cells_V": {"mean": 0.034, "standard_error": 0.067, "cells": 128, "mean_from_the_stack_with_no_layer": 0.299}, "r2SCAN": {"vacuum_step_hafnia_less_silica_eV": -1.242, "slab_gap_eV": 4.098, "highest_filled_state_shares": {"O": 0.94, "Si": 0.0, "Hf": 0.04, "Be": 0.0, "Zr": 0.01}, "lowest_empty_state_shares": {"O": 0.3, "Si": 0.0, "Hf": 0.11, "Be": 0.01, "Zr": 0.57}, "threshold_shift_V": -0.343, "largest_force_left_eV_per_angstrom": 0.087, "dopants": {"Be": {"effective_coordination_number": 3.38, "oxygen_bond_angstrom": 1.623, "share_of_its_oxygens_on_Si": 0.23, "share_of_its_oxygens_on_Hf": 0.62}, "Zr": {"effective_coordination_number": 4.81, "oxygen_bond_angstrom": 2.059, "share_of_its_oxygens_on_Si": 0.35, "share_of_its_oxygens_on_Hf": 0.53}}, "Si_O_Si_bridges": 42, "oxygens_on_one_Si": 12, "O_O_bonds": 0}, "structure_from_the_learned_potentials": {"cell_angstrom": [10.5, 10.5, 28.0], "elements": "O O Si O O O O Si O O O Si O O O Si O Si Si O O O O O O O Si O Si Si O O O Si O O Si O Si O Si O O O O Si O O Si O Si O O O O Si O O Si O O Si Si O O Si Si O Si Si O O O Hf O Hf O Hf Hf Hf Hf Hf O O O O O Hf O O O O O O O Hf O Hf O Hf O Hf O O Hf O Hf O Hf O O O Hf O O O O Hf O O O O O Hf O Hf Hf O O O Hf O Hf O O O O Hf O Hf O O O O O O O O Be O O Be O Be O O O Zr Zr O Zr O Be Zr", "tags": "01110110011110011111010011011001010100000110011000001100011110110000110111122212122222121112121122212221112212111122212212121121121111112222212111111111111111111111", "positions_angstrom": [[8.967, 6.445, 8.097], [0.59, 8.569, 15.415], [2.305, 2.658, 11.549], [5.068, 6.817, 9.613], [9.405, 0.626, 7.983], [0.276, 9.019, 12.474], [9.31, 4.992, 10.306], [9.169, 3.607, 6.228], [5.308, 5.463, 5.27], [9.072, 4.317, 12.97], [8.212, 9.343, 12.207], [7.777, 7.83, 11.749], [3.863, 6.501, 11.944], [7.286, 8.563, 7.861], [1.901, 3.538, 7.51], [0.569, 1.752, 14.061], [9.666, 0.464, 10.769], [2.032, 4.32, 8.93], [8.906, 0.027, 9.394], [3.018, 9.559, 9.764], [4.008, 9.13, 7.35], [3.618, 4.718, 9.076], [6.119, 5.39, 7.702], [0.86, 5.498, 8.771], [5.115, 0.012, 11.215], [8.986, 1.945, 17.378], [3.455, 10.267, 8.346], [5.885, 2.42, 10.544], [3.467, 10.231, 11.187], [6.698, 5.622, 6.15], [3.082, 10.198, 5.188], [9.9, 0.829, 13.361], [2.336, 0.606, 7.522], [9.677, 10.17, 12.216], [7.866, 4.524, 5.803], [0.608, 5.865, 12.173], [9.377, 0.523, 6.356], [7.292, 7.122, 5.795], [1.704, 3.716, 5.908], [3.676, 7.601, 5.054], [1.979, 0.696, 5.927], [2.626, 1.11, 11.226], [8.864, 6.816, 12.436], [3.804, 6.419, 7.234], [4.608, 0.813, 8.868], [5.971, 6.78, 15.125], [7.289, 0.363, 9.587], [8.884, 2.026, 5.904], [8.414, 7.812, 8.772], [9.402, 3.874, 7.814], [4.685, 5.792, 8.425], [0.396, 0.261, 5.779], [1.666, 3.386, 10.225], [5.676, 7.183, 16.701], [2.661, 4.949, 5.345], [9.754, 5.168, 8.718], [0.123, 4.007, 5.546], [6.233, 7.451, 12.026], [5.332, 3.462, 11.673], [4.742, 5.848, 14.528], [7.791, 7.428, 10.189], [7.172, 8.71, 6.227], [9.602, 5.377, 11.869], [5.859, 4.92, 11.219], [8.358, 9.813, 5.858], [4.127, 9.036, 5.733], [3.829, 6.07, 5.652], [2.122, 2.226, 5.351], [5.247, 6.434, 11.187], [5.799, 0.9, 10.005], [5.762, 9.239, 5.561], [9.434, 8.984, 9.181], [7.405, 6.004, 14.985], [8.839, 4.569, 14.938], [0.166, 4.313, 19.222], [3.794, 9.372, 21.411], [0.293, 5.491, 22.891], [2.041, 1.536, 22.514], [3.895, 8.331, 17.457], [7.29, 4.128, 21.421], [7.245, 3.099, 17.614], [2.043, 6.788, 22.519], [9.032, 5.538, 20.939], [7.294, 7.936, 22.946], [9.03, 0.288, 20.928], [0.292, 7.934, 22.941], [3.756, 9.569, 19.198], [0.292, 4.125, 21.416], [6.977, 6.874, 19.112], [8.894, 9.632, 17.332], [7.419, 3.182, 15.475], [5.545, 8.258, 21.13], [2.63, 6.721, 16.901], [2.041, 5.537, 20.935], [2.426, 6.747, 14.044], [0.049, 8.417, 17.432], [7.29, 2.683, 22.943], [7.292, 9.374, 21.411], [9.039, 3.012, 21.127], [9.05, 5.66, 18.796], [9.041, 8.258, 21.127], [0.291, 9.373, 21.412], [7.287, 0.241, 22.885], [0.495, 6.859, 18.705], [7.224, 8.27, 17.738], [0.23, 9.602, 19.226], [9.038, 1.537, 22.513], [5.54, 3.011, 21.129], [2.075, 0.447, 18.792], [5.544, 5.54, 20.937], [4.392, 1.169, 14.826], [7.268, 9.601, 19.31], [0.232, 3.004, 17.487], [3.297, 3.393, 15.398], [3.794, 0.238, 22.884], [2.044, 3.008, 21.124], [0.292, 2.681, 22.936], [9.009, 0.514, 18.826], [5.539, 0.288, 20.925], [3.793, 7.933, 22.941], [7.218, 1.604, 19.064], [2.042, 8.258, 21.127], [7.539, 4.291, 19.212], [5.544, 6.787, 22.524], [5.568, 9.558, 17.356], [3.813, 3.138, 17.712], [5.54, 1.534, 22.514], [3.706, 3.408, 11.848], [3.798, 1.608, 19.097], [0.284, 0.24, 22.884], [5.524, 0.494, 18.805], [1.341, 2.628, 12.875], [2.253, 5.805, 18.826], [8.886, 7.137, 17.353], [5.505, 1.847, 17.197], [0.385, 1.603, 18.934], [7.289, 5.491, 22.901], [9.041, 6.788, 22.523], [3.789, 2.68, 22.943], [3.792, 4.125, 21.418], [2.039, 0.286, 20.931], [2.252, 1.786, 17.093], [3.792, 5.49, 22.893], [3.632, 4.303, 19.308], [0.252, 5.678, 15.036], [1.685, 0.759, 14.812], [4.075, 6.914, 19.006], [5.922, 8.306, 14.465], [1.816, 9.622, 15.6], [3.372, 9.064, 15.447], [1.952, 9.514, 17.313], [2.849, 1.696, 15.472], [5.414, 4.182, 16.912], [5.525, 6.496, 19.608], [0.051, 2.834, 15.212], [1.927, 4.361, 17.351], [9.145, 4.444, 17.094], [2.224, 5.313, 15.485], [4.57, 9.743, 14.116], [5.884, 3.128, 13.148], [5.402, 3.024, 15.049], [3.333, 9.435, 12.58], [3.786, 6.415, 13.403], [0.582, 7.358, 13.566]]}, "structure_after_r2SCAN": {"cell_angstrom": [10.5, 10.5, 28.0], "elements": "O O Si O O O O Si O O O Si O O O Si O Si Si O O O O O O O Si O Si Si O O O Si O O Si O Si O Si O O O O Si O O Si O Si O O O O Si O O Si O O Si Si O O Si Si O Si Si O O O Hf O Hf O Hf Hf Hf Hf Hf O O O O O Hf O O O O O O O Hf O Hf O Hf O Hf O O Hf O Hf O Hf O O O Hf O O O O Hf O O O O O Hf O Hf Hf O O O Hf O Hf O O O O Hf O Hf O O O O O O O O Be O O Be O Be O O O Zr Zr O Zr O Be Zr", "tags": "01110110011110011111010011011001010100000110011000001100011110110000110111122212122222121112121122212221112212111122212212121121121111112222212111111111111111111111", "positions_angstrom": [[8.967, 6.445, 8.097], [0.334, 8.46, 15.209], [2.22, 2.612, 11.495], [5.05, 6.848, 9.582], [9.405, 0.626, 7.983], [0.179, 8.982, 12.348], [9.217, 4.932, 10.246], [9.169, 3.607, 6.228], [5.308, 5.463, 5.27], [8.871, 4.197, 12.838], [8.116, 9.282, 12.171], [7.705, 7.766, 11.723], [3.738, 6.518, 11.837], [7.286, 8.563, 7.861], [1.901, 3.538, 7.51], [0.392, 1.69, 13.935], [9.592, 0.468, 10.749], [2.027, 4.322, 8.921], [8.866, 0.023, 9.37], [2.982, 9.532, 9.722], [4.008, 9.13, 7.35], [3.612, 4.72, 9.077], [6.119, 5.39, 7.702], [0.86, 5.498, 8.771], [5.059, -0.02, 11.207], [8.71, 1.799, 17.177], [3.455, 10.267, 8.346], [5.831, 2.403, 10.502], [3.409, 10.196, 11.144], [6.698, 5.622, 6.15], [3.082, 10.198, 5.188], [9.698, 0.775, 13.304], [2.336, 0.606, 7.522], [9.559, 10.124, 12.153], [7.866, 4.524, 5.803], [0.498, 5.713, 12.094], [9.377, 0.523, 6.356], [7.292, 7.122, 5.795], [1.704, 3.716, 5.908], [3.676, 7.601, 5.054], [1.979, 0.696, 5.927], [2.571, 1.073, 11.183], [8.802, 6.745, 12.412], [3.804, 6.419, 7.234], [4.608, 0.813, 8.868], [5.718, 6.63, 14.966], [7.25, 0.33, 9.574], [8.884, 2.026, 5.904], [8.414, 7.812, 8.772], [9.402, 3.874, 7.814], [4.685, 5.792, 8.425], [0.396, 0.261, 5.779], [1.623, 3.354, 10.172], [5.353, 6.999, 16.531], [2.661, 4.949, 5.345], [9.754, 5.168, 8.718], [0.123, 4.007, 5.546], [6.173, 7.376, 11.995], [5.242, 3.43, 11.614], [4.55, 5.67, 14.327], [7.771, 7.397, 10.167], [7.172, 8.71, 6.227], [9.49, 5.262, 11.807], [5.734, 4.896, 11.159], [8.358, 9.813, 5.858], [4.127, 9.036, 5.733], [3.829, 6.07, 5.652], [2.122, 2.226, 5.351], [5.149, 6.418, 11.147], [5.772, 0.87, 10.011], [5.762, 9.239, 5.561], [9.422, 8.984, 9.19], [7.165, 5.89, 14.839], [8.569, 4.46, 14.795], [-0.135, 4.166, 19.025], [3.48, 9.218, 21.183], [-0.021, 5.337, 22.663], [1.727, 1.381, 22.287], [3.592, 8.169, 17.254], [6.976, 3.974, 21.193], [6.965, 2.945, 17.437], [1.728, 6.634, 22.291], [8.718, 5.384, 20.712], [6.98, 7.782, 22.718], [8.716, 0.133, 20.7], [-0.022, 7.779, 22.714], [3.456, 9.42, 18.974], [-0.022, 3.971, 21.189], [6.665, 6.739, 18.898], [8.599, 9.479, 17.094], [7.166, 3.064, 15.331], [5.231, 8.103, 20.903], [2.311, 6.575, 16.701], [1.727, 5.383, 20.708], [2.204, 6.582, 13.916], [-0.249, 8.265, 17.218], [6.976, 2.529, 22.716], [6.978, 9.22, 21.184], [8.724, 2.857, 20.9], [8.748, 5.528, 18.586], [8.727, 8.104, 20.9], [-0.023, 9.219, 21.185], [6.972, 0.087, 22.658], [0.186, 6.707, 18.494], [6.921, 8.115, 17.512], [-0.082, 9.438, 18.995], [8.724, 1.383, 22.286], [5.226, 2.857, 20.902], [1.791, 0.306, 18.578], [5.229, 5.386, 20.71], [4.158, 1.086, 14.66], [6.964, 9.45, 19.074], [-0.048, 2.859, 17.327], [3.019, 3.258, 15.23], [3.479, 0.084, 22.656], [1.73, 2.854, 20.897], [-0.022, 2.527, 22.709], [8.715, 0.35, 18.596], [5.225, 0.134, 20.698], [3.478, 7.778, 22.714], [6.928, 1.446, 18.858], [1.728, 8.104, 20.899], [7.233, 4.156, 19.003], [5.23, 6.633, 22.296], [5.26, 9.414, 17.116], [3.53, 2.995, 17.53], [5.226, 1.38, 22.286], [3.614, 3.367, 11.838], [3.517, 1.464, 18.905], [-0.03, 0.086, 22.656], [5.233, 0.34, 18.581], [1.185, 2.568, 12.768], [1.95, 5.665, 18.62], [8.589, 6.992, 17.146], [5.224, 1.711, 17.005], [0.094, 1.439, 18.738], [6.975, 5.337, 22.674], [8.727, 6.634, 22.296], [3.475, 2.526, 22.716], [3.478, 3.97, 21.19], [1.725, 0.131, 20.704], [1.984, 1.647, 16.913], [3.478, 5.336, 22.665], [3.329, 4.167, 19.099], [-0.05, 5.608, 14.882], [1.476, 0.653, 14.649], [3.772, 6.766, 18.809], [5.718, 8.173, 14.371], [1.563, 9.504, 15.423], [3.097, 8.929, 15.259], [1.655, 9.38, 17.104], [2.633, 1.583, 15.294], [5.142, 4.046, 16.747], [5.216, 6.332, 19.387], [-0.127, 2.775, 15.074], [1.632, 4.214, 17.171], [8.884, 4.308, 16.913], [1.873, 5.133, 15.302], [4.4, 9.643, 14.048], [5.824, 3.063, 13.057], [5.142, 2.946, 14.891], [3.216, 9.351, 12.491], [3.56, 6.276, 13.272], [0.385, 7.289, 13.412]]}, "run_times": ["melt and quench of 2 cells with the learned potential PET-MAD, 64 runs (164 atoms): 2,131 to 5,766 s each on 4 vCPUs (AMD EPYC, Intel Xeon).", "r²SCAN relaxation, 128 runs (164 atoms): 101 to 643 s each on 16 vCPUs (AMD EPYC, Intel Xeon).", "HSE06 single point, 4 runs (164 atoms): 531 to 794 s each on 16 vCPUs (AMD EPYC, Intel Xeon)."]}